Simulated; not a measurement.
{"formula": "La2SiO5", "space_group": "P2_1/c", "property": "point defect", "of": {"defect": "As on Si's site"}, "method": {"name": "r²SCAN supercell at one k-point, searched from several starting structures in PBEsol, relaxed in VASP, given its energies by single points in our DFT code, corrected for its size, and set against HSE06's band edges", "program": "VASP 6.6.1 for the supercells' structures, with our DFT code for their energies, our DFT code for the band edges and the permittivity, and pydefect 0.10.1 for the correction", "known_error": "Twenty donors' levels were 0.15 eV from measured ones on average, but the seven deeper than 0.1 eV were 0.4 off and the worst 1.4; formation energies were 0.5 eV off for Schottky and Frenkel pairs, nearly all in halides, and a like calculation of neutral oxygen vacancies was 0.8 eV off. All those tests but the oxygen vacancies' had VASP's energies for the supercells, and not our DFT code's. The cells weren't relaxed again in our DFT code, which would usually change the energies only slightly. A capture's relaxation and emission peak are more sensitive to that."}, "notes": ["Charges from +1 to −3 were calculated, in a supercell of 64 atoms whose images lie 9.7 Å apart. There, at one mean-value k-point, away from Γ, VASP relaxed 17 defect structures with PBEsol, and then, with r²SCAN, the best at each charge that the defect held. A relaxation stops, often at its first step in the second functional, once it is predicted to gain under 4 meV more in the first or 8 meV in the second, and that gain is counted. One that runs out of steps may have up to 50 meV left. The size correction (after Kumagai and Oba) uses a static permittivity of 13.3 to 15.9 by axis.", "The remaining notes are on the crystal's structure and ground state.", "The gap in r²SCAN is typically 20 to 30% too narrow, by our tests."], "caution": "Some of these results are doubtful; see the notes after them.", "structure": {"cell": {"a": 9.307, "b": 7.591, "c": 7.023, "beta": 108.86}, "sites": [["La", "4e", 0.0106, 0.125, 0.233], ["La", "4e", 0.3895, 0.1566, 0.0947], ["Si", "4e", 0.299, 0.5755, 0.0421], ["O", "4e", 0.112, 0.1269, 0.9531], ["O", "4e", 0.1207, 0.6313, 0.9944], ["O", "4e", 0.2916, 0.0725, 0.3674], ["O", "4e", 0.3656, 0.0372, 0.7515], ["O", "4e", 0.4087, 0.7412, 0.0529]], "relaxed_in": "r²SCAN", "starting_structure": "a calculated one from the Materials Project"}, "values": {"host_band_gap_eV": 6.24, "stable_charges": [1, -1, -3], "transition_levels": [{"charges": "+1/-1", "above_valence_band_eV": 3.53, "below_conduction_band_eV": 2.71}, {"charges": "-1/-3", "above_valence_band_eV": 4.82, "below_conduction_band_eV": 1.42}], "formation_energy_with_fermi_level_at_valence_band_top_eV": {"+1": -2.58, "0": 1.55, "-1": 4.48, "-2": 9.76, "-3": 14.11}, "formation_energy_with_fermi_level_in_mid_gap_eV": 0.53, "growth_for_these_energies": {"favours_the_defect": "most", "chemical_potentials_from_elements_at_0_K_eV": {"As": -0.43, "Si": -5.39}, "in_equilibrium_with": ["solid La₃O₃(AsO₄) (structure by analogy)", "solid LaAsO₃ from the Materials Project"]}, "capture_of_a_carrier": {"charge_before": -3, "captures": "hole", "zero_phonon_line_eV": 4.35, "relaxation_energy_eV": 0.92, "mean_phonon_energy_meV": 57, "huang_rhys_factor": 16.3, "classical_barrier_to_nonradiative_capture_eV": 3.19, "emission_peak_if_radiative_eV": 3.43, "emission_width_at_300_K_eV": 0.6}}, "ground_state": {"method": "r²SCAN", "program": "our DFT code", "energy_above_hull_meV_per_atom": 0, "magnetic_order": "none"}, "notes_on_the_results": {"notes": ["Aligned by the mean electrostatic potential, HSE06's valence-band top lies 0.71 eV below r²SCAN's, and its conduction-band bottom 0.40 eV above r²SCAN's, whose gap is 5.13 eV with the supercell's settings. Unless it is said below, a deep level stays put while those edges move, so its depth changes by that edge's shift.", "The formation energies and levels are from single points in our DFT code with r²SCAN, at the same k-point, on the structures that VASP relaxed: the perfect cell's and the defect's at charges of +1, 0, −1, −2 and −3. The elements' energies are our DFT code's too, as the chemical potentials are. The structures, the spins, the orbitals that decide which states count and the relaxation that follows a capture are VASP's. So are r²SCAN's own gap and band edges above, and the energy by which the perfect crystal traps a carrier, which therefore compares only roughly with the energies here.", "The level (+1/−1) takes more than one electron at once (negative U), and there the charge 0 lies 0.60 eV higher. The level (−1/−3) takes more than one electron at once (negative U), and there the charge −2 lies 0.46 eV higher.", "At a charge of +1, it has 4 O at 1.67 to 1.70 Å, where Si had 4 O at 1.61 to 1.65 Å. At a charge of −1, it has 3 O at 1.81 Å, where Si had 4 O at 1.61 to 1.65 Å, and lies 0.5 Å off the site, and one O atom has moved 0.8 Å away from the defect's site. At a charge of −3, it has 2 O at 1.89 Å, where Si had 4 O at 1.61 to 1.65 Å, and lies 1.0 Å off the site, and 3 O atoms have moved 0.9 to 1.0 Å away from the defect's site.", "At a charge of −3 the defect can capture a hole from the valence-band top, which frees 4.35 eV. The atoms then move, by 2.9 amu^½ Å in mass-weighted distance, and give 0.92 eV to phonons, so the emission peaks at 3.43 eV. Of that relaxation, 0.39 eV is the correction for the cell's size, mostly for the ions' polarisation beyond it. The motion and its forces are only those within the cell. By the forces that set off that motion, the phonons' mean energy is 57 meV, and so the Huang–Rhys factor is 16. That makes the band 0.54 eV wide at half its height in the cold, and 0.60 eV at 300 K. The two states' parabolas cross 3.2 eV up, which is the classical barrier to capture without light. Any error in HSE06's gap passes into these energies. This capture is at the level (−2/−3), 4.35 eV above the valence-band top and 1.88 eV below the conduction-band bottom. That isn't among the levels above, since the state at a charge of −2 misses being stable by 0.46 eV where it comes nearest. In that state, with one unpaired electron and 55% of the atoms' spin on one As, it has 2 O at 1.80 to 1.84 Å, where Si had 4 O at 1.61 to 1.65 Å, and lies 0.9 Å off the site, and 2 O atoms have moved 0.9 to 1.0 Å away from the defect's site. Stiff modes rule the phonons' mean energy, so the Huang–Rhys factor is a lower bound. The hole is taken from its band's edge, though by this method it first traps itself in this crystal, by 0.65 eV, which would lower the zero-phonon line by as much. In our tests in GaN, this method's emission peaks were 0.15 to 0.9 eV too low.", "Much of the conduction-band bottom lies on La, whose 4f levels r²SCAN misplaces, so the defect's levels are less sure than usual.", "O₂ is taken as no richer than at 1000 K and 1 bar, and all else is at 0 K. With the Fermi level less than 2.58 eV above the valence-band top, or less than 1.76 eV below the conduction-band bottom, its energy is below zero, so it would form until it had pushed the Fermi level back.", "Only the nearest neighbours are listed, so longer bonds may be left out. HSE06 often makes so wide a gap too narrow, by a few tenths of an eV or, in the widest, by over 2 eV, so levels may lie further from one edge or both than is given, and one just inside the true gap may be missed. The edges' error also passes into the formation energies of charged states, and of those with a shallow or localised carrier.", "The remaining notes are on the crystal's structure and ground state.", "Learned potentials relaxed some other structures of this formula and put them higher, and DFT didn't calculate them, so one may still be lower."]}, "run_times": {"this_property": ["Our DFT code, r²SCAN single point, 7 runs: from 11 s (32 atoms, 24 k-points) to 65 s (64 atoms, 1 k-point, spin-polarised, charged cell) on 4 vCPUs, summing to 3.5 min.", "Our DFT code, HSE06 single point with band energies (32 atoms, 12 k-points, bands at 4 k-points): 3.3 min on 16 vCPUs (AMD EPYC).", "Our DFT code, r²SCAN single point with band energies (32 atoms, 54 k-points, bands at 4 k-points): 13 s on 16 vCPUs (Intel Xeon).", "Our DFT code, r²SCAN DFPT Γ-point phonons, permittivity and Born charges with their ground state (32 atoms, 24 k-points, further k-points of its own for the field's response): 65 s on 16 vCPUs (AMD EPYC).", "pydefect, finite-size charge corrections, 20 runs: 2 to 4 s each on 4 vCPUs, summing to 52 s.", "Its runs, timed or not, include those on the perfect crystal, and any on an element, but not those behind its hull of competing phases."]}}